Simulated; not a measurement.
{"formula": "CrGeON", "space_group": "P4/mmm", "property": "electric field gradients and quadrupole couplings", "method": {"name": "r²SCAN", "program": "dft", "known_error": "In our tests on 74 crystals, none a known magnet or with a U, 83 quadrupole couplings lay typically 10% from the measured ones, but small ones can be far off, and in four salts with nearly degenerate d orbitals Fe's Mössbauer splittings were mostly 1.6 to 3 times too large."}, "notes": ["The gradients are for atoms at rest. Vzz is the tensor's principal value of largest size. A coupling is the size of eQVzz/h, for the isotope's tabulated quadrupole moment Q (Stone, IAEA, INDC(NDS)-0833, 2021).", "The gradients are those of the magnetic state, whose order, uneven filling of the orbitals or slight distortion can give a site a gradient or an asymmetry that the structure's symmetry forbids. Where it makes a site's atoms differ, the largest is given. An NQR line leaves out the hyperfine field of that order, which would split it.", "The remaining notes are on the crystal's structure and ground state.", "r²SCAN can give a metal moments that are too large, or that the real one lacks, and can choose the wrong order."], "caution": "Some of these results are doubtful; see the notes after them.", "values": {"sites": {"Cr": {"Vzz_1e21_V_per_m2": 1.98, "asymmetry": 0.0, "isotope": "53Cr", "quadrupole_coupling_size_MHz": 7.18, "highest_NQR_line_MHz": 3.59}, "Ge": {"Vzz_1e21_V_per_m2": 6.89, "asymmetry": 0.0, "isotope": "73Ge", "quadrupole_coupling_size_MHz": 32.7, "highest_NQR_line_MHz": 5.44}, "O": {"Vzz_1e21_V_per_m2": 1.77, "asymmetry": 0.0, "isotope": "17O", "quadrupole_coupling_size_MHz": 1.09, "highest_NQR_line_MHz": 0.328}, "N": {"Vzz_1e21_V_per_m2": -3.27, "asymmetry": 0.0, "Vzz_axis": "along c (towards a neighbouring Cr)", "isotope": "14N", "quadrupole_coupling_size_MHz": 1.62, "highest_NQR_line_MHz": 1.21}}}, "structure": {"cell": {"a": 3.144, "c": 4.319}, "sites": [["Cr", "1a", 0, 0, 0], ["Ge", "1d", 0.5, 0.5, 0.5], ["O", "1c", 0.5, 0.5, 0], ["N", "1b", 0, 0, 0.5]], "relaxed_in": "r²SCAN", "starting_structure": "a calculated one from the Open Quantum Materials Database"}, "ground_state": {"method": "r²SCAN", "program": "dft", "energy_above_hull_meV_per_atom": 745, "magnetic_order": "antiferromagnetic"}, "notes_on_the_results": {"notes": ["By Löwdin's projections, N's p orbital along the axis of Vzz holds 1.53 electrons, and the two across it 1.34 each on average. These counts move charge from anions to cations, so they compare only between sites with like neighbours, and to about 0.03 electron. In our tests an imbalance of under 0.2 electron followed the gradient poorly.", "At Cr, Ge and O, a coarser mesh of k-points may change the gradient by up to a quarter, or by 0.04 × 10²¹ V/m² where it is small.", "The remaining notes are on the crystal's structure and ground state.", "The crystal's relaxation moved far from the starting structure."]}, "run_times": {"this_property": ["r²SCAN single point with electric field gradients, 2 runs (8 atoms, spin-polarised): 10 s (2,304 k-points) and 18 s (4,800 k-points) on 16 vCPUs (AMD EPYC).", "r²SCAN single point (8 atoms, 3,200 k-points, spin-polarised): 19 s on 16 vCPUs (AMD EPYC).", "Together these used 13 vCPU-minutes."]}}